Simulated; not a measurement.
{"formula": "SrBi2Ta2O9", "space_group": "Cmc2_1", "property": "point defect", "of": {"defect": "La on Sr's site"}, "method": {"name": "r²SCAN supercell at one k-point, searched from several starting structures in PBEsol, corrected for its size, and set against HSE06's band edges, with the energies of the states that are stable or nearly so from a larger supercell of 252 atoms", "program": "VASP 6.6.1, with our DFT code for the band edges and the permittivity, and pydefect 0.10.1 for the correction", "known_error": "Twenty donors' levels were 0.15 eV from measured ones on average, but the seven deeper than 0.1 eV were 0.4 off and the worst 1.4; formation energies were 0.5 eV off for Schottky and Frenkel pairs, nearly all in halides, and a like calculation of neutral oxygen vacancies was 0.8 eV off; those tests had no larger supercell."}, "notes": ["Charges from +1 to −1 were calculated, in a supercell of 112 atoms whose images lie 11.1 Å apart. There, at one mean-value k-point, away from Γ, VASP relaxed 17 defect structures with PBEsol, and then, with r²SCAN, the best at each charge that the defect held. A relaxation stops, often at its first step in the second functional, once it is predicted to gain under 4 meV more in the first or 8 meV in the second, and that gain is counted. One that runs out of steps may have up to 50 meV left. The size correction (after Kumagai and Oba) uses a static permittivity of 66 to 86 by axis.", "Where La has a partly filled d or f shell, its levels are less sure, since r²SCAN misplaces such a shell."], "values": {"host_band_gap_eV": 3.75, "stable_charges": [1, 0], "transition_levels": [{"charges": "+1/0", "above_valence_band_eV": 3.75, "below_conduction_band_eV": 0.0, "kind": "shallow donor"}], "formation_energy_with_fermi_level_at_valence_band_top_eV": {"+1": -2.96, "0": 0.79}, "formation_energy_with_fermi_level_in_mid_gap_eV": -1.09, "growth_for_these_energies": {"favours_the_defect": "most", "chemical_potentials_from_elements_at_0_K_eV": {"La": -6.57, "Sr": -5.11}, "in_equilibrium_with": ["elemental Bi", "solid Bi₄Ta₂O₁₁ from the Materials Project", "solid BiTaO₄ from the Materials Project", "solid LaTaO₄ from the Materials Project"]}}, "structure": {"cell": {"a": 25.136, "b": 5.553, "c": 5.558}, "sites": [["Sr", "4a", 0, 0.2479, 0], ["Bi", "8b", 0.1999, 0.2819, 0.0865], ["Ta", "8b", 0.0833, 0.2521, 0.4971], ["O", "4a", 0, 0.2068, 0.4828], ["O", "8b", 0.0675, 0.491, 0.7453], ["O", "8b", 0.0836, 0.0132, 0.2252], ["O", "8b", 0.1567, 0.317, 0.4772], ["O", "8b", 0.2502, 0.0203, 0.2954]], "relaxed_in": "r²SCAN", "starting_structure": "a measured one from the Crystallography Open Database"}, "ground_state": {"method": "r²SCAN", "program": "our DFT code", "energy_above_hull_meV_per_atom": 0, "magnetic_order": "none"}, "notes_on_the_results": {"notes": ["Aligned by the mean electrostatic potential, HSE06's valence-band top lies 0.57 eV below r²SCAN's, and its conduction-band bottom 0.24 eV above r²SCAN's, whose gap is 2.93 eV with the supercell's settings. These values leave out spin–orbit coupling, which narrows the ground state's gap by 0.02 eV. Unless it is said below, a deep level stays put while those edges move, so its depth changes by that edge's shift.", "With r²SCAN, VASP also relaxed the states that are stable or nearly so in a larger supercell, of 252 atoms whose images lie 15.1 Å apart, and corrected them likewise. That changed their energies by −0.01 eV at +1. The results include those changes, while the structures and any other state's energy are the first cell's. Counting from the valence-band top, the first cell alone gave (+1/0) shallow, under 0.01 eV from the conduction-band bottom by a hydrogen-like model.", "The level (+1/0) is shallow: no deeper state of its electron was found by a search that began in PBEsol, and a hydrogen-like model with a calculated band mass of 0.55 free-electron masses binds it by under 0.01 eV.", "At a charge of +1, it has 12 O at 2.43 to 3.02 Å, where Sr had 12 O at 2.53 to 3.03 Å.", "O₂ is taken as no richer than at 1000 K and 1 bar, and all else is at 0 K. With the Fermi level less than 2.96 eV above the valence-band top its energy is below zero, so it would form until it had pushed the Fermi level back.", "A DX centre isn't ruled out, since the search has missed that deep state of charge −1 in other such donors. Only the nearest neighbours are listed, so longer bonds may be left out. In such a compound of Bi and Ta, HSE06's gap may be too wide as well as too narrow, and the levels' depths err with it. The edges' error also passes into the formation energies of charged states, and of those with a shallow or localised carrier.", "The remaining notes are on the crystal's structure and ground state.", "Without spin–orbit coupling, a wide gap in r²SCAN of an oxide of Bi is typically within about 10% of the measured edge of absorption."]}, "run_times": {"this_property": ["Our DFT code, r²SCAN single point (28 atoms, 36 k-points): 13 s on 4 vCPUs (AMD EPYC).", "Our DFT code, HSE06 single point with band energies (28 atoms, 36 k-points, bands at 3 k-points): 3.7 min on 16 vCPUs (AMD EPYC).", "Our DFT code, r²SCAN single point with band energies (28 atoms, 72 k-points, bands at 4 k-points): 10 s on 16 vCPUs (AMD EPYC).", "Our DFT code, r²SCAN DFPT Γ-point phonons, permittivity and Born charges with their ground state (28 atoms, 48 k-points, further k-points of its own for the field's response): 2.9 min on 16 vCPUs (AMD EPYC).", "pydefect, finite-size charge corrections, 19 runs: 2 to 3 s each on 4 vCPUs, summing to 41 s.", "Its runs, timed or not, include those on the perfect crystal, and any on an element, but not those behind its hull of competing phases."]}}